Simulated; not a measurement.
{"formula": "NiSO4", "space_group": "Cmcm", "property": "relaxed structure and ground state", "method": {"name": "r²SCAN", "program": "VASP 6.6.1", "in_general": "The crystal is relaxed with density functional theory in VASP, a plane-wave PAW code, using r²SCAN, a meta-GGA functional, with spin. DFT starts from a learned potential's guess (PET-MAD or PET-OMat) where that lies near the starting structure, and from the starting structure too where the guess goes far. A few collinear magnetic orders are tried wherever a moment survives, and the relaxation keeps the starting symmetry unless such an order lowers it. All this is at 0 K, for perfectly ordered crystals, without zero-point energy, spin–orbit coupling, a Hubbard U or long-range dispersion forces. VASP gives the energies, forces and stresses, and our own optimiser moves the atoms and the cell, with the stress corrected for the finite cutoff."}, "values": {"volume_Å3_per_atom": 10.61, "density_g_per_cm3": 4.04, "formation_energy_eV_per_atom": -1.411, "cohesive_energy_eV_per_atom": 4.54, "band_gap_eV": 2.73, "least_direct_gap_eV": 2.88, "magnetic_order": "antiferromagnetic", "net_spin_moment_μB_per_formula_unit": 0.0, "largest_atomic_spin_moment_μB": 1.69}, "structure": {"cell": {"a": 5.158, "b": 7.84, "c": 6.296}, "sites": [["Ni", "4a", 0, 0, 0], ["S", "4c", 0, 0.3517, 0.25], ["O", "8f", 0, 0.2518, 0.0558], ["O", "8g", 0.2356, 0.4655, 0.25]], "relaxed_in": "r²SCAN", "starting_structure": "a measured one from the Crystallography Open Database", "before_relaxation": {"space_group": "Cmcm", "cell": {"a": 5.155, "b": 7.842, "c": 6.338}, "sites": [["Ni", "4a", 0, 0, 0], ["S", "4c", 0, 0.36, 0.25], ["O", "8f", 0, 0.25, 0.05], ["O", "8g", 0.25, 0.48, 0.25]]}}, "measured": ["Measured at an unlisted temperature: a = 5.155 Å, b = 7.842 Å and c = 6.338 Å (Dimaras, Acta Crystallographica 10, 313, 1957; COD 2310561). The relaxed volume is 0.6% smaller. In the measured cell, the relaxed fractional coordinates put every atom within 0.14 Å of its measured place. One S atom's 4 nearest O in the measured crystal lie at a mean of 1.56 Å, and in the relaxed one the same atoms lie at a mean of 1.48 Å. Either the calculation or the measurement may be at fault, since published coordinates are often much less sure than the cell."], "notes_on_the_results": {"notes": ["Relaxed NiSO₄: space group Cmcm, 12 atoms in the primitive cell, 10.61 Å³ per atom, 4.04 g/cm³", "Neighbours: Ni has 6 O (2 at 2.00 and 4 at 2.10 Å) [NiO₆ octahedron, angles 81 to 99°]. S has 4 O (2 at 1.45 and 2 at 1.51 Å). O1 has 1 S at 1.45 Å and 1 Ni at 2.00 Å (S–O–Ni 133°). O2 has 1 S at 1.51 Å and 2 Ni at 2.10 Å. The shortest Ni–Ni distance is 3.15 Å.", "DFT ends in this structure both from the starting structure and from a learned potential's guess.", "Formation energy: −1.411 eV per atom, from ferromagnetic fcc Ni (space group Fm-3m), orthorhombic S₈ (space group Fddd) and O₂ molecules.", "Cohesive energy: 4.54 eV per atom, from free atoms. The elements' own are Ni 4.63, S 2.93, O 2.81.", "Magnetism: antiferromagnetic, with no net moment. Spins are parallel out to 3.15 Å, and opposed in all of the Ni–Ni pairs at 4.69 Å and in none at 5.16 Å. The spins form alternating (010) layers, 3.9 Å apart. The moments within atomic spheres, whose radii are about 0.4 of each atom's shortest bond and so grow with it, are Ni ±1.69, O2 ±0.06 μB.", "This is the lowest state found from ten collinear starts. On the structure relaxed from parallel spins, rougher runs with fewer k-points give the states these energies in meV per Ni, by the share of Ni–Ni pairs that are opposed: this order (none at 3.15 Å and all at 4.69 Å), −22; none at 3.15 Å and half at 4.69 Å, −15.2; half at 3.15 Å and half at 4.69 Å, −14.0; all at 3.15 Å and half at 4.69 Å, −13.8; parallel, 0. With the full k-points, and relaxed only where that promised a gain, this state lies 15.4 meV per Ni below parallel spins. Relaxing this order promised next to no gain, so its structure is the one to which the parallel start relaxed. The list leaves out further states, from −12.8 up.", "Band gap (r²SCAN): 2.73 eV, indirect. The least direct gap is 2.88 eV. That is in the zone of the magnetic cell, which is twice as large as the crystal's primitive cell and folds its bands."]}, "run_times": {"this_calculation": ["VASP, r²SCAN single point, 16 runs: from 75 s (12 atoms, 45 k-points, light settings) to 10 min (24 atoms, 32 k-points, spin-polarised, light settings) on 4 vCPUs (AMD EPYC), summing to 86 min.", "VASP, r²SCAN single point, 2 runs (24 atoms, 72 k-points, spin-polarised): 5.6 to 18 min each on 16 vCPUs.", "The learned potential PET-OMat, finite-difference Hessian to precondition DFT's relaxation, 2 runs (12 atoms): 9 to 10 s each on 4 vCPUs (AMD EPYC).", "VASP, r²SCAN relaxation, 2 runs (12 atoms, spin-polarised): 3.3 min (48 k-points, 2 steps) and 4.7 min (36 k-points, 4 steps) on 16 vCPUs (AMD EPYC).", "VASP, r²SCAN single point with band energies (24 atoms, 72 k-points, bands at 101 k-points, spin-polarised): 20 min on 16 vCPUs (Intel Xeon).", "Together these used 20 vCPU-hours."]}}